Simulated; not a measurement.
{"formula": "C2H18F6N8O2Si", "space_group": "P-1", "property": "Bader charges", "method": {"name": "r²SCAN+rVV10, with Bader's analysis of the density", "program": "our DFT code", "known_error": "In our tests on over 100 crystals, our DFT code's and VASP's mean charges of an element differed by 0.01 e in the median, and by about 0.3 e at most, in perchlorates, where our DFT code's match a calculation with all the electrons."}, "notes": ["Sites are numbered by element in the order of the structure's list, and are given only where an element's atoms differ by 0.05 e or more.", "A Bader charge is not an oxidation state: in a salt it's usually smaller, and in an alloy it also counts how the atoms share the space.", "Our own script averages the atoms' charges, and gives any maximum of the density on a bond between two like atoms of a non-metal or metalloid to those atoms.", "The remaining notes are on the crystal's structure and ground state.", "In a crystal of molecules, the gap in r²SCAN+rVV10 was typically 35 to 45% narrower than by G₀W₀ in our tests."], "structure": {"cell": {"a": 6.39, "b": 6.516, "c": 7.667, "alpha": 73.73, "beta": 84.01, "gamma": 91.87}, "sites": [["Si", "1a", 0, 0, 0], ["C", "2i", 0.4756, 0.238, 0.5232], ["O", "2i", 0.2736, 0.4565, 0.1354], ["N", "2i", 0.1747, 0.6773, 0.6235], ["N", "2i", 0.2698, 0.2408, 0.51], ["N", "2i", 0.3926, 0.6788, 0.6301], ["N", "2i", 0.4497, 0.8417, 0.3183], ["H", "2i", 0.1138, 0.5238, 0.6777], ["H", "2i", 0.1115, 0.7661, 0.7033], ["H", "2i", 0.1617, 0.1672, 0.617], ["H", "2i", 0.2221, 0.3818, 0.0534], ["H", "2i", 0.2239, 0.3082, 0.3848], ["H", "2i", 0.2565, 0.6077, 0.0809], ["H", "2i", 0.2933, 0.8612, 0.3183], ["H", "2i", 0.457, 0.6163, 0.7483], ["H", "2i", 0.4499, 0.08, 0.7933], ["F", "2i", 0.0531, 1.0065, 0.2102], ["F", "2i", 0.1237, 0.246, 0.9064], ["F", "2i", 0.2323, 0.8874, 0.9674]], "relaxed_in": "r²SCAN+rVV10", "starting_structure": "a measured one from the Crystallography Open Database"}, "values": {"mean_charges_e": {"Si": 3.41, "C": 1.83, "O": -1.25, "N": -1.08, "H": 0.51, "F": -0.87}, "charges_of_unlike_sites_e": {"N1": -0.72, "N2": -1.33, "N3": -0.93, "N4": -1.32, "H1": 0.42, "H2": 0.42, "H3": 0.5, "H4": 0.63, "H5": 0.51, "H6": 0.63, "H7": 0.51, "H8": 0.49, "H9": 0.5}, "mean_basin_volumes_Å3": {"Si": 2.3, "C": 4.0, "O": 19.4, "N": 14.8, "H": 2.6, "F": 14.3}}, "ground_state": {"method": "r²SCAN+rVV10", "program": "our DFT code", "energy_above_hull_meV_per_atom": 88, "magnetic_order": "none"}, "notes_on_the_results": {"notes": ["The remaining notes are on the crystal's structure and ground state.", "Its volume ends 7% smaller than in the measured structure from which it began. The calculation leaves out thermal and zero-point expansion."]}, "run_times": {"this_property": ["Our DFT code, r²SCAN+rVV10 single point with Bader charges (37 atoms, 144 k-points): 22 s on 16 vCPUs (AMD EPYC)."]}}